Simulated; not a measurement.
{"formula": "Pt3AgGa2", "space_group": "P4/mmm", "property": "plasma frequency and Fermi velocity", "method": {"name": "r²SCAN", "program": "The DFT code and BoltzTraP2 26.3.1", "known_error": "In our tests on 28 metals, its plasma frequencies missed the measured ones by 13% in the median and were mostly too high, most of all in the magnets Fe and FeSn, at 1.7 and 2.6 times the measured."}, "notes": ["BoltzTraP2 interpolated the bands from 225 irreducible k-points. The sums over the Fermi surface are at 300 K, without spin–orbit coupling. The plasma frequency is Drude's, unscreened. All electrons are taken to have one mean free path λ, which isn't calculated. Correlations that make electrons heavier are left out."], "structure": {"cell": {"a": 2.874, "c": 11.048}, "sites": [["Pt", "1a", 0, 0, 0], ["Pt", "2g", 0, 0, 0.3099], ["Ag", "1d", 0.5, 0.5, 0.5], ["Ga", "2h", 0.5, 0.5, 0.1655]], "relaxed_in": "r²SCAN", "starting_structure": "a calculated one from the Alexandria database"}, "values": {"plasma_frequency_eV": 6.55, "rms_fermi_velocity_1e5_m_per_s": 8.79, "resistivity_times_mean_free_path_1e-16_ohm_m2": 11.8, "lowest_plasma_frequency_eV": 6.0, "highest_plasma_frequency_eV": 7.54, "resistivity_times_mean_free_path_along_best_axis_1e-16_ohm_m2": 9.41, "resistivity_times_mean_free_path_along_worst_axis_1e-16_ohm_m2": 13.5}, "ground_state": {"method": "r²SCAN", "program": "dft", "energy_above_hull_meV_per_atom": 73, "magnetic_order": "none"}, "notes_on_the_results": {"notes": ["The plasma frequency is 6.00 eV in the ab plane and 7.54 along c, with a root mean square of 6.55. On their own k-mesh, these sums have 0.32 states per eV and atom at the Fermi level.", "The resistivity times λ is 13.5 × 10⁻¹⁶ Ω m² in the ab plane and 9.41 along c, with a harmonic mean of 11.8."]}, "run_times": {"this_property": ["r²SCAN single point with band energies, 3 runs (6 atoms, 484 k-points): from 14 s (bands at 225 k-points) to 29 s (bands at 320 k-points) on 4 vCPUs, summing to 60 s.", "BoltzTraP2, band interpolation and Boltzmann transport, 2 runs (6 atoms, 8 bands): 13 s (90 irreducible k-points) and 16 s (225 irreducible k-points) on 4 vCPUs (AMD EPYC).", "Together these used 5.9 vCPU-minutes."]}}